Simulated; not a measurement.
{"material": "amorphous SiO₂/largely crystalline HfO₂ with an oxide layer of 50% Al and 50% Tc", "family": "dipole layers between amorphous silica and largely crystalline hafnia", "design": {"dopant": "Tc", "codopant": "Al", "share": 50}, "added_cations_1e14_per_cm2": {"Al": 3.63, "Tc": 3.63}, "method": "Learned potentials made this structure. NEP89 quenched the two films, and PET-MAD relaxed them, and then, with every mass set to 25 u, melted the middle of the stack at 5000 K, held it at 3200 K for 4.5 ps, cooled it to 1400 K in 9 ps and then to 100 K, and relaxed it. r²SCAN at 500 eV (PAW, Γ point, dipole correction) then relaxed it for up to 12 steps, towards 0.12 eV/Å. Atoms tagged 0 stayed where the potentials put them, and those tagged 2 moved as one body. The undoped stacks' and crystalline oxides' values were calculated beforehand in the DFT code, with the same PAW files. A threshold shift is the vacuum step of a blank, which is the same stack with a layer of HfO₂, less this stack's. In trials with Tc alone, no chain of bonds joined the silica to the hafnia in 8 of 11 cells. The shift of such a cell is that of two separate faces with the oxide between them, and not of a bonded gate stack.", "check_against_measurements": "This method missed its check: for six elements, differences between mean shifts were 0.32 V off, where 0.25 was allowed and predicting no change gives 0.44. That supports a large change's direction, and not its size. The other quantities are unchecked. Measured with Al alone, in other stacks: +40 mV for each 10¹⁴/cm² (Suarez-Segovia et al., IEEE Electron Device Letters), and +0.12 V for 0.56 nm of its oxide (Zheng et al., IEEE Transactions on Electron Devices, 2022). No measured shift was compared for Tc.", "limits": "There is no silicon channel, gate metal or fixed charge, and the layer was put at the interface by hand. The potentials have no explicit long-range electrostatics. PET-MAD's energies favour large dipoles more than r²SCAN's do, so it probably exaggerates differences between layers. The slab's free faces can set its gap. The melt's height is fixed by an assumed volume for each oxide, which the added thickness mostly repeats.", "note": "This is one small glass. Its step scatters from glass to glass by 0.6 to 1.2 V, depending on the layer, so only the mean of many is a prediction. A state's shares are as the DFT code divides it among the atoms, and another division would give other shares.", "zero_of_the_shifts": "The blank only adds HfO₂ to HfO₂, which should shift nothing, yet its vacuum step lies 0.26 ± 0.05 V from that of the stack with no layer, for an unknown cause. So the zero of these shifts is unsure by about that much, and those from the blank were mostly more negative than the measured ones.", "left_out_of_the_mean_because": "the gap was under 0.2 eV", "r2SCAN": {"vacuum_step_hafnia_less_silica_eV": -2.855, "slab_gap_eV": 0.001, "highest_filled_state_shares": {"O": 0.41, "Si": 0.0, "Hf": 0.04, "Al": 0.0, "Tc": 0.56}, "lowest_empty_state_shares": {"O": 0.94, "Si": 0.04, "Hf": 0.0, "Al": 0.0, "Tc": 0.02}, "threshold_shift_V": 2.088, "largest_force_left_eV_per_angstrom": 0.102, "dopants": {"Al": {"effective_coordination_number": 3.64, "oxygen_bond_angstrom": 1.752, "share_of_its_oxygens_on_Si": 0.42, "share_of_its_oxygens_on_Hf": 0.42}, "Tc": {"effective_coordination_number": 3.98, "oxygen_bond_angstrom": 1.736, "share_of_its_oxygens_on_Si": 0.0, "share_of_its_oxygens_on_Hf": 0.59}}, "Si_O_Si_bridges": 46, "oxygens_on_one_Si": 5, "O_O_bonds": 0}, "structure_from_the_learned_potentials": {"cell_angstrom": [10.5, 10.5, 30.0], "elements": "O Si Si O O Si Si O O Si O O O O O O Si Si O O O O O Si O O O O O Si O O Si Si Si O O O O O Si O Si O O Si O Si O O O O O O Si Si Si O Si O Si O O O O O Si Si Si O O O O O Hf O O O O O Hf O Hf O Hf O O O O Hf O O O O O Hf O Hf Hf O Hf O O Hf Hf O O O O Hf O O Hf O O Hf Hf O Hf Hf O Hf Hf O O O Hf O O O O Hf O Hf O O Hf Hf O O O O O O O Al O O O O O Al O O O O O O O Tc O O O O O O Al Al Tc O Tc Tc", "tags": "1000100101101101111100110000111110100111001011001001100111001011001001112222122121212212112222211222212112121122122112121111112121122112221111111111111111111111111111111111", "positions_angstrom": [[1.598, 10.088, 14.851], [0.858, 0.258, 6.417], [0.683, 7.931, 6.069], [0.767, 7.976, 7.699], [8.637, 3.101, 19.229], [5.648, 7.048, 6.324], [1.409, 3.101, 6.482], [4.017, 6.167, 12.229], [6.904, 7.275, 5.271], [5.117, 0.728, 9.763], [7.875, 5.993, 16.265], [8.52, 2.298, 7.945], [10.095, 1.732, 17.288], [4.918, 0.392, 11.36], [2.857, 6.079, 7.789], [3.138, 9.222, 12.328], [2.436, 5.844, 11.944], [4.66, 9.699, 12.425], [8.771, 5.104, 11.64], [1.811, 8.771, 10.082], [10.346, 3.455, 6.224], [1.143, 9.414, 5.535], [1.756, 1.659, 13.137], [0.886, 0.302, 13.611], [4.306, 6.373, 5.668], [8.108, 4.556, 6.723], [7.948, 8.412, 7.356], [8.141, 2.042, 5.471], [8.749, 7.71, 11.039], [7.62, 2.587, 9.248], [3.348, 2.445, 19.097], [2.158, 5.68, 10.348], [5.13, 6.913, 11.282], [8.178, 8.204, 5.735], [8.592, 9.195, 10.336], [1.36, 10.481, 7.94], [1.685, 6.778, 5.541], [5.252, 10.0, 8.769], [7.279, 9.168, 9.409], [1.546, 7.171, 12.295], [8.206, 0.493, 6.025], [6.148, 6.028, 7.472], [8.921, 3.504, 11.78], [6.993, 0.261, 7.12], [2.135, 4.414, 12.688], [1.757, 8.701, 11.725], [1.627, 2.932, 8.069], [8.802, 3.104, 6.548], [9.94, 9.496, 9.462], [5.395, 8.51, 7.053], [6.852, 3.969, 8.974], [8.78, 2.799, 10.34], [4.477, 6.74, 9.783], [9.749, 0.4, 6.539], [2.838, 5.842, 6.195], [2.786, 2.801, 9.263], [8.092, 6.27, 10.724], [6.544, 6.166, 11.19], [6.639, 9.308, 7.788], [1.596, 1.596, 5.849], [1.503, 2.97, 12.187], [2.412, 4.269, 5.909], [5.472, 8.374, 11.899], [6.496, 1.586, 9.74], [9.667, 7.594, 5.546], [8.064, 9.692, 5.03], [3.36, 5.68, 9.254], [0.899, 9.18, 8.79], [7.376, 5.182, 8.04], [8.286, 6.014, 9.112], [2.0, 2.693, 10.677], [3.766, 4.107, 9.18], [4.656, 6.531, 23.158], [4.326, 8.28, 24.969], [3.177, 10.031, 24.543], [7.135, 4.781, 24.923], [0.295, 10.059, 19.507], [9.579, 8.284, 24.967], [7.177, 10.034, 22.964], [9.9, 4.539, 17.41], [0.514, 1.281, 23.437], [0.718, 4.796, 21.298], [5.77, 4.78, 23.445], [6.251, 8.368, 21.373], [3.18, 3.03, 24.541], [1.882, 4.786, 24.919], [4.773, 1.371, 16.786], [7.183, 6.525, 22.962], [3.761, 9.328, 16.694], [4.451, 8.402, 18.377], [4.653, 3.031, 23.15], [4.652, 10.034, 23.159], [9.904, 6.534, 23.154], [1.881, 1.281, 24.909], [9.578, 4.786, 24.97], [1.819, 10.121, 20.848], [6.117, 2.232, 19.159], [8.433, 6.531, 24.547], [5.768, 1.283, 23.448], [9.576, 1.277, 24.965], [8.432, 3.032, 24.552], [5.935, 7.695, 17.112], [1.928, 3.035, 22.957], [9.853, 4.788, 19.611], [2.12, 2.96, 20.77], [7.184, 3.031, 22.965], [0.801, 6.432, 19.24], [9.904, 3.035, 23.161], [6.1, 6.659, 19.514], [4.56, 1.0, 19.855], [9.898, 10.031, 23.148], [7.137, 8.281, 24.915], [7.301, 2.953, 20.761], [1.928, 10.028, 22.956], [1.932, 6.53, 22.957], [7.335, 10.035, 20.719], [7.641, 6.842, 20.816], [4.322, 1.285, 24.969], [6.827, 1.064, 17.581], [3.18, 6.53, 24.545], [4.889, 4.512, 18.442], [9.872, 1.397, 19.562], [1.954, 6.437, 20.838], [1.877, 6.012, 15.252], [8.371, 4.835, 21.039], [3.174, 1.228, 21.28], [0.519, 4.785, 23.442], [0.693, 1.345, 21.276], [1.885, 8.283, 24.914], [5.814, 9.958, 19.084], [8.713, 8.57, 20.539], [8.431, 10.03, 24.545], [7.134, 1.285, 24.924], [10.203, 8.175, 18.747], [1.113, 8.25, 21.282], [4.324, 4.777, 24.964], [0.518, 8.284, 23.439], [5.766, 8.282, 23.445], [7.674, 2.667, 16.51], [5.939, 1.183, 21.355], [5.806, 4.566, 21.156], [3.243, 4.745, 20.795], [9.976, 3.305, 15.019], [3.333, 9.744, 19.565], [8.814, 8.41, 17.195], [1.944, 9.853, 16.53], [6.583, 10.132, 16.291], [8.396, 10.3, 11.506], [8.842, 6.503, 19.16], [3.466, 6.614, 17.418], [4.941, 10.149, 13.963], [8.644, 0.962, 12.706], [3.694, 7.037, 19.897], [10.426, 3.195, 12.232], [2.906, 3.785, 16.642], [3.811, 1.56, 9.223], [8.244, 0.294, 18.804], [9.844, 0.721, 13.905], [2.04, 0.934, 17.233], [9.392, 3.114, 16.556], [0.702, 9.755, 12.343], [4.548, 5.533, 15.143], [8.505, 1.299, 21.106], [0.667, 3.07, 19.409], [1.054, 8.62, 17.428], [8.004, 2.581, 12.756], [4.932, 10.334, 15.686], [3.221, 2.142, 17.318], [7.506, 7.632, 16.3], [7.462, 8.082, 14.696], [3.196, 5.473, 16.121], [4.795, 5.393, 19.821]]}, "structure_after_r2SCAN": {"cell_angstrom": [10.5, 10.5, 30.0], "elements": "O Si Si O O Si Si O O Si O O O O O O Si Si O O O O O Si O O O O O Si O O Si Si Si O O O O O Si O Si O O Si O Si O O O O O O Si Si Si O Si O Si O O O O O Si Si Si O O O O O Hf O O O O O Hf O Hf O Hf O O O O Hf O O O O O Hf O Hf Hf O Hf O O Hf Hf O O O O Hf O O Hf O O Hf Hf O Hf Hf O Hf Hf O O O Hf O O O O Hf O Hf O O Hf Hf O O O O O O O Al O O O O O Al O O O O O O O Tc O O O O O O Al Al Tc O Tc Tc", "tags": "1000100101101101111100110000111110100111001011001001100111001011001001112222122121212212112222211222212112121122122112121111112121122112221111111111111111111111111111111111", "positions_angstrom": [[1.891, 10.138, 14.653], [0.858, 0.258, 6.417], [0.683, 7.931, 6.069], [0.767, 7.976, 7.699], [9.251, 3.414, 18.634], [5.648, 7.048, 6.324], [1.409, 3.101, 6.482], [4.053, 6.272, 12.171], [6.904, 7.275, 5.271], [5.068, 0.767, 9.629], [8.56, 6.397, 15.601], [8.52, 2.298, 7.945], [10.667, 2.086, 16.68], [4.723, 0.459, 11.174], [2.857, 6.079, 7.789], [3.241, 9.142, 12.324], [2.48, 5.896, 11.895], [4.725, 9.738, 12.233], [8.815, 5.064, 11.62], [1.879, 8.794, 10.037], [10.346, 3.455, 6.224], [1.143, 9.414, 5.535], [1.887, 1.749, 13.066], [1.068, 0.376, 13.515], [4.306, 6.373, 5.668], [8.108, 4.556, 6.723], [7.948, 8.412, 7.356], [8.141, 2.042, 5.471], [8.746, 7.694, 11.055], [7.594, 2.579, 9.223], [3.967, 2.808, 18.564], [2.241, 5.662, 10.307], [5.187, 6.939, 11.195], [8.178, 8.204, 5.735], [8.64, 9.201, 10.425], [1.36, 10.481, 7.94], [1.685, 6.778, 5.541], [5.335, 9.873, 8.862], [7.369, 9.229, 9.384], [1.548, 7.2, 12.21], [8.206, 0.493, 6.025], [6.148, 6.028, 7.472], [9.011, 3.464, 11.742], [6.993, 0.261, 7.12], [2.202, 4.462, 12.63], [1.836, 8.728, 11.676], [1.627, 2.932, 8.069], [8.802, 3.104, 6.548], [9.962, 9.486, 9.523], [5.395, 8.51, 7.053], [6.852, 3.969, 8.974], [8.681, 2.714, 10.37], [4.554, 6.718, 9.705], [9.749, 0.4, 6.539], [2.838, 5.842, 6.195], [2.87, 2.803, 9.145], [8.121, 6.234, 10.728], [6.578, 6.143, 11.209], [6.639, 9.308, 7.788], [1.596, 1.596, 5.849], [1.645, 3.013, 12.07], [2.412, 4.269, 5.909], [5.561, 8.45, 11.664], [6.462, 1.556, 9.642], [9.667, 7.594, 5.546], [8.064, 9.692, 5.03], [3.429, 5.656, 9.208], [0.899, 9.18, 8.79], [7.376, 5.182, 8.04], [8.289, 6.016, 9.11], [2.285, 2.662, 10.638], [3.86, 4.096, 9.073], [5.284, 6.843, 22.56], [4.954, 8.592, 24.371], [3.806, 10.342, 23.945], [7.763, 5.093, 24.325], [0.883, 10.379, 18.96], [10.207, 8.595, 24.368], [7.806, 10.346, 22.366], [10.504, 4.909, 16.851], [1.142, 1.593, 22.839], [1.355, 5.077, 20.726], [6.399, 5.092, 22.847], [6.846, 8.677, 20.761], [3.809, 3.342, 23.943], [2.511, 5.098, 24.321], [5.351, 1.669, 16.398], [7.812, 6.837, 22.364], [4.403, 9.619, 16.307], [5.187, 8.693, 17.922], [5.282, 3.343, 22.552], [5.28, 10.345, 22.561], [10.533, 6.846, 22.555], [2.51, 1.593, 24.311], [10.206, 5.098, 24.372], [2.446, 10.427, 20.25], [6.744, 2.583, 18.616], [9.062, 6.843, 23.948], [6.397, 1.595, 22.85], [10.204, 1.588, 24.367], [9.06, 3.344, 23.953], [6.686, 8.2, 16.479], [2.556, 3.347, 22.359], [10.473, 5.088, 19.038], [2.728, 3.266, 20.188], [7.812, 3.343, 22.367], [1.406, 6.653, 18.691], [10.532, 3.347, 22.563], [6.68, 7.031, 18.811], [5.181, 1.322, 19.257], [10.526, 10.343, 22.55], [7.765, 8.592, 24.317], [7.944, 3.258, 20.176], [2.556, 10.34, 22.358], [2.561, 6.842, 22.359], [7.97, 10.355, 20.124], [8.204, 7.128, 20.2], [4.951, 1.597, 24.371], [7.489, 1.476, 17.012], [3.808, 6.842, 23.946], [5.549, 4.746, 17.884], [10.508, 1.711, 18.945], [2.573, 6.725, 20.255], [2.74, 6.388, 14.695], [9.008, 5.132, 20.47], [3.799, 1.537, 20.692], [1.147, 5.097, 22.844], [1.322, 1.668, 20.677], [2.513, 8.595, 24.315], [6.48, 10.293, 18.504], [9.31, 8.85, 19.991], [9.06, 10.342, 23.947], [7.763, 1.597, 24.326], [10.835, 8.446, 18.282], [1.718, 8.546, 20.652], [4.953, 5.088, 24.366], [1.146, 8.596, 22.84], [6.395, 8.594, 22.847], [8.228, 3.144, 15.98], [6.56, 1.483, 20.764], [6.47, 4.999, 20.56], [3.873, 5.043, 20.176], [10.518, 3.716, 14.454], [4.017, 10.019, 19.066], [9.55, 8.772, 16.655], [2.578, 10.079, 16.215], [7.239, 10.666, 15.607], [8.407, 10.299, 11.584], [9.431, 6.799, 18.593], [4.305, 6.866, 16.903], [5.226, 10.309, 13.649], [8.746, 0.922, 12.817], [4.32, 7.349, 19.379], [10.574, 3.174, 11.903], [3.504, 4.086, 16.101], [3.85, 1.536, 8.894], [8.859, 0.627, 18.228], [10.043, 0.761, 13.918], [2.649, 1.204, 16.817], [9.965, 3.498, 15.997], [0.821, 9.85, 12.239], [5.353, 5.664, 14.65], [9.14, 1.62, 20.514], [1.291, 3.385, 18.807], [1.841, 8.804, 17.149], [8.221, 2.576, 12.852], [5.504, 10.652, 15.3], [3.786, 2.46, 16.822], [8.256, 8.04, 15.691], [8.25, 8.587, 14.115], [3.982, 5.74, 15.595], [5.405, 5.716, 19.202]]}, "run_times": ["melt and quench of 2 cells with the learned potential PET-MAD, 64 runs (172 atoms): 3,551 to 6,414 s each on 4 vCPUs (AMD EPYC, Intel Xeon).", "r²SCAN relaxation, 128 runs (172 atoms): 168 to 1,793 s each on 16 vCPUs (AMD EPYC, Intel Xeon).", "HSE06 single point, 2 runs (172 atoms): 1,101 to 1,253 s each on 16 vCPUs (AMD EPYC, Intel Xeon)."]}